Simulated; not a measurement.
{"formula": "KPb2Cl5", "space_group": "P2_1/c", "property": "the electronic and static permittivities, Born charges and optical vibrations at Γ", "method": {"name": "the dielectric response, starting from the crystal as relaxed in r²SCAN+rVV10", "program": "our DFT code", "run_in": "r²SCAN+rVV10", "as_run": ["Our DFT code calculated the response to a field by perturbation theory in r²SCAN, and the vibrations at Γ from displacements in r²SCAN+rVV10, for the relaxed crystal."], "by_quantity": ["birefringence: r²SCAN, of the electrons alone, at long wavelengths; in size", "electronic permittivity: r²SCAN", "refractive index: r²SCAN, of the electrons alone, at long wavelengths"], "in_general": "Perturbation theory gives the electronic permittivity and, except in most magnets, the Born charges. Where it can't take the ground state's functional, another stands in. Harmonic vibrations give the ions' part. Against measurements, r²SCAN's electronic permittivity was typically 5% off (HSE06's 2%), at worst 31% high or 66% low, and the top frequency 3%. Across 120 crystals, r²SCAN's static permittivity was typically 4% off below 20, and 21% above. Our DFT code gives the electrons' response and force constants. A repeat uses VASP. Our own scripts take slopes where runs give only forces or Berry phases, impose symmetry and sum rules, find the modes, and apply Gonze and Lee's formulas."}, "notes": ["Our DFT code calculated the response to a field by perturbation theory in r²SCAN, and the vibrations at Γ from displacements in r²SCAN+rVV10, for the relaxed crystal."], "structure": {"cell": {"a": 8.81, "b": 7.871, "c": 12.409, "beta": 89.98}, "sites": [["K", "4e", 0.0088, 0.0513, 0.3302], ["Pb", "4e", 0.2449, 0.5689, 0.4931], ["Pb", "4e", 0.5065, 0.0124, 0.3248], ["Cl", "4e", 0.0422, 0.1786, 0.0843], ["Cl", "4e", 0.2638, 0.6891, 0.7222], ["Cl", "4e", 0.2702, 0.156, 0.8113], ["Cl", "4e", 0.2747, 0.5386, 0.9988], ["Cl", "4e", 0.4571, 0.1671, 0.0978]], "relaxed_in": "r²SCAN+rVV10", "starting_structure": "a measured one from the Crystallography Open Database"}, "values": {"electronic_permittivity": "3.93 (in r²SCAN)", "static_permittivity": 19.7, "refractive_index": "1.984 (in r²SCAN)", "birefringence": "0.038 (in r²SCAN)", "lowest_optical_vibration_at_Γ_in_cm⁻¹": 31, "highest_vibration_at_Γ_without_the_longitudinal_shift_in_cm⁻¹": 221, "highest_vibration_at_Γ_with_the_longitudinal_shift_in_cm⁻¹": 231}, "notes_on_the_results": {"notes": ["Electronic permittivity ε∞, with the ions held: 3.93 along b, and from 3.86 to 4.01 in the plane of a and c, with a mean of 3.93. Well below the gap and above the vibrations, the mean gives a refractive index of 1.984, and the birefringence is 0.038.", "Born charges in e, as means over directions, with their range over an element's sites: K +1.33, Pb +3.33 to +3.44, Cl −1.79 to −1.53.", "Static permittivity, with the ions free and the cell held: 21.7 along b, and from 14.7 to 22.8 in the plane of a and c, with a mean of 19.7. Of the 15.8 that the ions add to the mean, 2.20 comes from the vibration at 82 cm⁻¹ (kinetic energy 60% Cl and 32% K), 2.03 from that at 47 cm⁻¹ (52% Pb, 30% Cl and 18% K) and 1.80 from that at 120 cm⁻¹ (77% Cl, 12% Pb and 11% K). The lowest vibration that adds 0.1 or more is at 37 cm⁻¹ (94% Pb), and adds 0.18. The polar vibrations' mean frequency, weighted by what each adds and taken over inverse squares, is 72 cm⁻¹.", "Optical vibrations at Γ, without the longitudinal shift, run from 31 to 221 cm⁻¹, and number 93. The lowest one's kinetic energy is 95% Pb, and the highest one's 99% Cl. With the field that a long polar wave brings, the highest frequency in any direction is 231 cm⁻¹, and that vibration's kinetic energy is 87% Cl."]}, "run_times": {"this_calculation": ["Our DFT code, r²SCAN+rVV10 finite-difference Γ-point phonons with their ground state (32 atoms, 18 k-points): 2.3 h on 16 vCPUs (AMD EPYC).", "Our DFT code, r²SCAN DFPT permittivity and Born charges with their ground state (32 atoms, 18 k-points, 96-point k-mesh for the field's response in a reduced basis): 21 min on 16 vCPUs (Intel Xeon).", "Together these used 43 vCPU-hours."]}}